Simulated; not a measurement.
{"formula": "YAlO3", "space_group": "Cmcm", "property": "infrared spectrum", "method": {"name": "r²SCAN, from the harmonic vibrations at Γ and the Born charges", "program": "dft", "known_error": "In our tests of r²SCAN on 200 measured infrared and Raman lines of 41 crystals, half of the frequencies were within 1.6% and nine in ten within 7%, soft ones worst, but no intensity was compared with a measurement."}, "notes": ["By symmetry, the optical modes are 12Ag + 12B1g + 8B2g + 10B3g, seen in Raman spectra alone; 12B1u + 14B2u + 11B3u, seen in infrared spectra alone; and 8Au, seen in neither.", "Only a few kinds of bond are examined in naming a mode's motion, so it may also stretch others.", "The lines are at their harmonic, transverse frequencies, and a negative one is imaginary. Stability away from Γ wasn't calculated. Intensities are areas, averaged over directions and for a mole of the formula as it's written. A relative one has the largest as 100, and is null where symmetry forbids the line. Brackets give the direction of the field that is absorbed. Only the main shares of the kinetic energy are given.", "The remaining notes are on the crystal's structure and ground state.", "The gap in r²SCAN is typically 20 to 30% too narrow, by our tests."], "caution": "Some of these results are doubtful; see the notes after them.", "values": {"infrared_active_lines": 37, "strongest_line_cm-1": 331, "its_intensity_km_per_mol": 404, "total_intensity_km_per_mol": 3634, "highest_polar_longitudinal_frequency_cm-1": 943, "lines": [{"frequency_cm-1": -4, "symmetry": "B1u (∥ c)", "relative_intensity": 0, "raman_active": false, "kinetic_energy": "O 77%, Y 22%", "motion": "bends Al₃O₉ groups"}, {"frequency_cm-1": 65, "symmetry": "B2g", "relative_intensity": null, "raman_active": true, "kinetic_energy": "O 60%, Y 39%", "motion": "bends Al₃O₉ groups"}, {"frequency_cm-1": 104, "symmetry": "Au", "relative_intensity": null, "raman_active": false, "kinetic_energy": "Y 94%"}, {"frequency_cm-1": 111, "symmetry": "B1u (∥ c)", "relative_intensity": 0, "raman_active": false, "kinetic_energy": "Y 93%"}, {"frequency_cm-1": 116, "symmetry": "B2u (∥ b)", "relative_intensity": 4, "raman_active": false, "kinetic_energy": "Y 87%"}, {"frequency_cm-1": 123, "symmetry": "B1g", "relative_intensity": null, "raman_active": true, "kinetic_energy": "Y 88%"}, {"frequency_cm-1": 127, "symmetry": "B1u (∥ c)", "relative_intensity": 4, "raman_active": false, "kinetic_energy": "Y 75%, O 24%"}, {"frequency_cm-1": 134, "symmetry": "B2g", "relative_intensity": null, "raman_active": true, "kinetic_energy": "Y 77%, O 20%"}, {"frequency_cm-1": 145, "symmetry": "B3u (∥ a)", "relative_intensity": 25, "raman_active": false, "kinetic_energy": "Y 71%, O 18%", "motion": "stretches Y–O"}, {"frequency_cm-1": 158, "symmetry": "Au", "relative_intensity": null, "raman_active": false, "kinetic_energy": "Y 86%"}, {"frequency_cm-1": 164, "symmetry": "B1u (∥ c)", "relative_intensity": 80, "raman_active": false, "kinetic_energy": "Y 52%, O 43%", "motion": "stretches Y–O"}, {"frequency_cm-1": 167, "symmetry": "B1g", "relative_intensity": null, "raman_active": true, "kinetic_energy": "Y 54%, O 30%, Al 17%", "motion": "stretches Y–O"}, {"frequency_cm-1": 171, "symmetry": "B2u (∥ b)", "relative_intensity": 46, "raman_active": false, "kinetic_energy": "Y 61%, O 24%"}, {"frequency_cm-1": 178, "symmetry": "B2g", "relative_intensity": null, "raman_active": true, "kinetic_energy": "Y 68%, O 30%"}, {"frequency_cm-1": 186, "symmetry": "B3u (∥ a)", "relative_intensity": 12, "raman_active": false, "kinetic_energy": "O 65%, Al 30%", "motion": "turns Al₃O₉ groups"}, {"frequency_cm-1": 188, "symmetry": "B1g", "relative_intensity": null, "raman_active": true, "kinetic_energy": "O 53%, Al 28%, Y 19%", "motion": "turns Al₃O₉ groups"}, {"frequency_cm-1": 192, "symmetry": "Ag", "relative_intensity": null, "raman_active": true, "kinetic_energy": "Y 38%, O 32%, Al 30%"}, {"frequency_cm-1": 200, "symmetry": "B3g", "relative_intensity": null, "raman_active": true, "kinetic_energy": "Y 87%"}, {"frequency_cm-1": 206, "symmetry": "B2u (∥ b)", "relative_intensity": 7, "raman_active": false, "kinetic_energy": "Y 79%, O 17%"}, {"frequency_cm-1": 207, "symmetry": "Au", "relative_intensity": null, "raman_active": false, "kinetic_energy": "O 91%", "motion": "turns Al₃O₉ groups"}, {"frequency_cm-1": 208, "symmetry": "B1u (∥ c)", "relative_intensity": 30, "raman_active": false, "kinetic_energy": "Y 72%, O 24%", "motion": "stretches Y–O"}, {"frequency_cm-1": 209, "symmetry": "B1g", "relative_intensity": null, "raman_active": true, "kinetic_energy": "O 50%, Al 33%, Y 17%", "motion": "shifts Al₃O₉ groups"}, {"frequency_cm-1": 215, "symmetry": "B2u (∥ b)", "relative_intensity": 7, "raman_active": false, "kinetic_energy": "Y 68%, O 25%"}, {"frequency_cm-1": 222, "symmetry": "B3u (∥ a)", "relative_intensity": 25, "raman_active": false, "kinetic_energy": "Y 63%, Al 19%, O 17%"}, {"frequency_cm-1": 225, "symmetry": "Ag", "relative_intensity": null, "raman_active": true, "kinetic_energy": "Y 52%, Al 27%, O 21%"}, {"frequency_cm-1": 234, "symmetry": "B3g", "relative_intensity": null, "raman_active": true, "kinetic_energy": "O 88%", "motion": "stretches Y–O"}, {"frequency_cm-1": 244, "symmetry": "B1u (∥ c)", "relative_intensity": 0, "raman_active": false, "kinetic_energy": "O 80%", "motion": "turns Al₃O₉ groups"}, {"frequency_cm-1": 246, "symmetry": "B1g", "relative_intensity": null, "raman_active": true, "kinetic_energy": "Al 48%, O 38%", "motion": "bends Al₃O₉ groups"}, {"frequency_cm-1": 247, "symmetry": "B2u (∥ b)", "relative_intensity": 0, "raman_active": false, "kinetic_energy": "Al 41%, O 37%, Y 22%", "motion": "bends Al₃O₉ groups"}, {"frequency_cm-1": 249, "symmetry": "B3u (∥ a)", "relative_intensity": 6, "raman_active": false, "kinetic_energy": "O 58%, Al 41%", "motion": "bends Al₃O₉ groups"}, {"frequency_cm-1": 249, "symmetry": "Ag", "relative_intensity": null, "raman_active": true, "kinetic_energy": "O 50%, Al 48%", "motion": "bends Al₃O₉ groups"}, {"frequency_cm-1": 255, "symmetry": "B3g", "relative_intensity": null, "raman_active": true, "kinetic_energy": "O 68%, Al 32%", "motion": "shifts Al₃O₉ groups"}, {"frequency_cm-1": 258, "symmetry": "B2g", "relative_intensity": null, "raman_active": true, "kinetic_energy": "O 77%", "motion": "turns Al₃O₉ groups"}, {"frequency_cm-1": 263, "symmetry": "Au", "relative_intensity": null, "raman_active": false, "kinetic_energy": "O 91%", "motion": "bends Al₃O₉ groups"}, {"frequency_cm-1": 278, "symmetry": "B3g", "relative_intensity": null, "raman_active": true, "kinetic_energy": "O 82%, Al 16%"}, {"frequency_cm-1": 305, "symmetry": "B2u (∥ b)", "relative_intensity": 0, "raman_active": false, "kinetic_energy": "O 81%", "motion": "bends Al₃O₉ groups"}, {"frequency_cm-1": 308, "symmetry": "B2u (∥ b)", "relative_intensity": 17, "raman_active": false, "kinetic_energy": "O 87%", "motion": "bends Al₃O₉ groups"}, {"frequency_cm-1": 314, "symmetry": "Ag", "relative_intensity": null, "raman_active": true, "kinetic_energy": "O 88%", "motion": "bends Al₃O₉ groups"}, {"frequency_cm-1": 316, "symmetry": "B1g", "relative_intensity": null, "raman_active": true, "kinetic_energy": "O 91%", "motion": "bends Al₃O₉ groups"}, {"frequency_cm-1": 322, "symmetry": "B1u (∥ c)", "relative_intensity": 3, "raman_active": false, "kinetic_energy": "O 92%", "motion": "bends Al₃O₉ groups"}, {"frequency_cm-1": 331, "symmetry": "B3u (∥ a)", "relative_intensity": 100, "raman_active": false, "kinetic_energy": "O 76%, Al 23%", "motion": "bends Al₃O₉ groups"}, {"frequency_cm-1": 339, "symmetry": "B3g", "relative_intensity": null, "raman_active": true, "kinetic_energy": "O 91%", "motion": "bends Al₃O₉ groups"}, {"frequency_cm-1": 345, "symmetry": "B2u (∥ b)", "relative_intensity": 92, "raman_active": false, "kinetic_energy": "O 82%", "motion": "bends Al₃O₉ groups"}, {"frequency_cm-1": 347, "symmetry": "B1u (∥ c)", "relative_intensity": 0, "raman_active": false, "kinetic_energy": "O 82%", "motion": "bends Al₃O₉ groups"}, {"frequency_cm-1": 349, "symmetry": "Au", "relative_intensity": null, "raman_active": false, "kinetic_energy": "O 86%", "motion": "bends Al₃O₉ groups"}, {"frequency_cm-1": 367, "symmetry": "B2g", "relative_intensity": null, "raman_active": true, "kinetic_energy": "O 91%", "motion": "bends Al₃O₉ groups"}, {"frequency_cm-1": 377, "symmetry": "Au", "relative_intensity": null, "raman_active": false, "kinetic_energy": "O 79%, Al 21%", "motion": "bends Al₃O₉ groups"}, {"frequency_cm-1": 383, "symmetry": "B1g", "relative_intensity": null, "raman_active": true, "kinetic_energy": "O 89%", "motion": "bends Al₃O₉ groups"}, {"frequency_cm-1": 391, "symmetry": "Ag", "relative_intensity": null, "raman_active": true, "kinetic_energy": "O 95%", "motion": "bends Al₃O₉ groups"}, {"frequency_cm-1": 398, "symmetry": "B2g", "relative_intensity": null, "raman_active": true, "kinetic_energy": "O 98%", "motion": "bends Al₃O₉ groups"}, {"frequency_cm-1": 415, "symmetry": "B3g", "relative_intensity": null, "raman_active": true, "kinetic_energy": "O 90%", "motion": "bends Al₃O₉ groups"}, {"frequency_cm-1": 417, "symmetry": "B3u (∥ a)", "relative_intensity": 0, "raman_active": false, "kinetic_energy": "O 70%, Al 29%", "motion": "bends Al₃O₉ groups"}, {"frequency_cm-1": 426, "symmetry": "Ag", "relative_intensity": null, "raman_active": true, "kinetic_energy": "O 81%, Al 19%", "motion": "bends Al₃O₉ groups"}, {"frequency_cm-1": 442, "symmetry": "B1g", "relative_intensity": null, "raman_active": true, "kinetic_energy": "O 62%, Al 36%", "motion": "bends Al₃O₉ groups"}, {"frequency_cm-1": 443, "symmetry": "B2u (∥ b)", "relative_intensity": 1, "raman_active": false, "kinetic_energy": "Al 74%, O 22%", "motion": "bends Al₃O₉ groups"}, {"frequency_cm-1": 446, "symmetry": "Ag", "relative_intensity": null, "raman_active": true, "kinetic_energy": "Al 63%, O 35%", "motion": "bends Al₃O₉ groups"}, {"frequency_cm-1": 453, "symmetry": "B3u (∥ a)", "relative_intensity": 9, "raman_active": false, "kinetic_energy": "O 77%, Al 19%", "motion": "bends Al₃O₉ groups"}, {"frequency_cm-1": 464, "symmetry": "B1u (∥ c)", "relative_intensity": 0, "raman_active": false, "kinetic_energy": "O 70%, Al 24%", "motion": "bends Al₃O₉ groups"}, {"frequency_cm-1": 472, "symmetry": "B2g", "relative_intensity": null, "raman_active": true, "kinetic_energy": "O 68%, Al 28%", "motion": "bends Al₃O₉ groups"}, {"frequency_cm-1": 503, "symmetry": "B2u (∥ b)", "relative_intensity": 1, "raman_active": false, "kinetic_energy": "O 95%", "motion": "stretches Al–O symmetrically"}, {"frequency_cm-1": 507, "symmetry": "Ag", "relative_intensity": null, "raman_active": true, "kinetic_energy": "O 96%", "motion": "stretches Al–O symmetrically"}, {"frequency_cm-1": 528, "symmetry": "B1u (∥ c)", "relative_intensity": 20, "raman_active": false, "kinetic_energy": "O 65%, Al 30%", "motion": "bends Al₃O₉ groups"}, {"frequency_cm-1": 536, "symmetry": "B3g", "relative_intensity": null, "raman_active": true, "kinetic_energy": "O 76%, Al 22%", "motion": "bends Al₃O₉ groups"}, {"frequency_cm-1": 537, "symmetry": "Au", "relative_intensity": null, "raman_active": false, "kinetic_energy": "O 79%, Al 18%", "motion": "bends Al₃O₉ groups"}, {"frequency_cm-1": 547, "symmetry": "B3g", "relative_intensity": null, "raman_active": true, "kinetic_energy": "O 87%", "motion": "bends Al₃O₉ groups"}, {"frequency_cm-1": 634, "symmetry": "B2u (∥ b)", "relative_intensity": 43, "raman_active": false, "kinetic_energy": "Al 56%, O 42%", "motion": "stretches Al–O"}, {"frequency_cm-1": 635, "symmetry": "Ag", "relative_intensity": null, "raman_active": true, "kinetic_energy": "Al 53%, O 47%", "motion": "stretches Al–O"}, {"frequency_cm-1": 637, "symmetry": "B1g", "relative_intensity": null, "raman_active": true, "kinetic_energy": "Al 61%, O 38%", "motion": "stretches Al–O"}, {"frequency_cm-1": 639, "symmetry": "B3u (∥ a)", "relative_intensity": 33, "raman_active": false, "kinetic_energy": "Al 56%, O 44%", "motion": "stretches Al–O"}, {"frequency_cm-1": 681, "symmetry": "B2u (∥ b)", "relative_intensity": 45, "raman_active": false, "kinetic_energy": "O 77%, Al 22%", "motion": "stretches Al–O symmetrically"}, {"frequency_cm-1": 703, "symmetry": "Ag", "relative_intensity": null, "raman_active": true, "kinetic_energy": "O 79%, Al 21%", "motion": "stretches Al–O"}, {"frequency_cm-1": 725, "symmetry": "B1g", "relative_intensity": null, "raman_active": true, "kinetic_energy": "O 81%, Al 19%", "motion": "stretches Al–O"}, {"frequency_cm-1": 742, "symmetry": "B3u (∥ a)", "relative_intensity": 65, "raman_active": false, "kinetic_energy": "O 80%, Al 20%", "motion": "stretches Al–O"}, {"frequency_cm-1": 777, "symmetry": "B2u (∥ b)", "relative_intensity": 3, "raman_active": false, "kinetic_energy": "O 87%", "motion": "stretches Al–O symmetrically"}, {"frequency_cm-1": 788, "symmetry": "B1u (∥ c)", "relative_intensity": 76, "raman_active": false, "kinetic_energy": "O 55%, Al 45%", "motion": "stretches Al–O antisymmetrically"}, {"frequency_cm-1": 790, "symmetry": "Ag", "relative_intensity": null, "raman_active": true, "kinetic_energy": "O 88%", "motion": "stretches Al–O"}, {"frequency_cm-1": 812, "symmetry": "B3u (∥ a)", "relative_intensity": 0, "raman_active": false, "kinetic_energy": "O 78%, Al 22%", "motion": "stretches Al–O antisymmetrically"}, {"frequency_cm-1": 813, "symmetry": "B1g", "relative_intensity": null, "raman_active": true, "kinetic_energy": "O 78%, Al 22%", "motion": "stretches Al–O antisymmetrically"}, {"frequency_cm-1": 818, "symmetry": "B3g", "relative_intensity": null, "raman_active": true, "kinetic_energy": "O 57%, Al 43%", "motion": "stretches Al–O antisymmetrically"}, {"frequency_cm-1": 830, "symmetry": "B2u (∥ b)", "relative_intensity": 28, "raman_active": false, "kinetic_energy": "O 87%", "motion": "stretches Al–O"}, {"frequency_cm-1": 830, "symmetry": "B1g", "relative_intensity": null, "raman_active": true, "kinetic_energy": "O 87%", "motion": "stretches Al–O"}, {"frequency_cm-1": 833, "symmetry": "B3u (∥ a)", "relative_intensity": 15, "raman_active": false, "kinetic_energy": "O 87%", "motion": "stretches Al–O"}, {"frequency_cm-1": 834, "symmetry": "Ag", "relative_intensity": null, "raman_active": true, "kinetic_energy": "O 88%", "motion": "stretches Al–O"}, {"frequency_cm-1": 848, "symmetry": "B1u (∥ c)", "relative_intensity": 98, "raman_active": false, "kinetic_energy": "O 52%, Al 48%", "motion": "stretches Al–O antisymmetrically"}, {"frequency_cm-1": 867, "symmetry": "B2g", "relative_intensity": null, "raman_active": true, "kinetic_energy": "O 55%, Al 45%", "motion": "stretches Al–O antisymmetrically"}, {"frequency_cm-1": 874, "symmetry": "Au", "relative_intensity": null, "raman_active": false, "kinetic_energy": "O 57%, Al 43%", "motion": "stretches Al–O antisymmetrically"}, {"frequency_cm-1": 953, "symmetry": "B3g", "relative_intensity": null, "raman_active": true, "kinetic_energy": "O 55%, Al 45%", "motion": "stretches Al–O antisymmetrically"}]}, "structure": {"cell": {"a": 11.502, "b": 6.621, "c": 10.081}, "sites": [["Y", "4a", 0, 0, 0], ["Y", "8e", 0.3309, 0, 0], ["Al", "4c", 0, 0.3917, 0.25], ["Al", "8g", 0.1353, 0.8013, 0.25], ["O", "4c", 0, 0.9286, 0.25], ["O", "8f", 0, 0.3135, 0.0836], ["O", "8g", 0.1293, 0.5346, 0.25], ["O", "16h", 0.1775, 0.156, 0.588]], "relaxed_in": "r²SCAN", "starting_structure": "a calculated one from the Materials Project"}, "ground_state": {"method": "r²SCAN", "program": "dft", "energy_above_hull_meV_per_atom": 76, "magnetic_order": "none"}, "notes_on_the_results": {"notes": ["The second strongest line, at 848 cm⁻¹, is 98% as strong as the strongest, so a small error could make them change places.", "The Born charges, as means over directions and each element's atoms, are 3.79 for Y, 2.50 for Al and −2.10 for O. A line's dipole needn't follow from the mean Born charges, since their principal values run from −2.65 to −1.55 for O.", "The lowest vibration at Γ, at 4i cm⁻¹, is too near zero to tell whether the crystal would distort.", "The remaining notes are on the crystal's structure and ground state.", "The crystal lies 76 meV per atom above another structure of this formula, one from the Materials Project in space group Pnma."]}, "run_times": {"this_property": ["r²SCAN DFPT Γ-point phonons, permittivity and Born charges with their ground state (30 atoms, 24 k-points, further k-points of its own for the field's response): 37 s on 16 vCPUs (AMD EPYC)."]}}